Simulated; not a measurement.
{"material": "amorphous Al₄₉La₃₄Ba₁₇ oxide", "nominal_atomic_percent": {"Al": 20.29, "Ba": 7.04, "La": 14.08, "O": 58.59}, "how_its_cells_were_made": "The learned potential PET-MAD-S 1.6 cooled 6 melts of about 99 atoms (starting temperature 3800 to 4300 K) at 83 to 95 K/ps, with its pressure corrected to DFT's, to 45% of their starting temperature, and then to 300 K in a few ps. VASP, in r²SCAN+rVV10 without spin, then relaxed each glass's atoms and volume at 0 K. Springs kept the hot anions from pairing. So fast a quench leaves more disorder than a real glass has, and the composition may really crystallise or unmix.", "cell": "Number 5 of 6. One cell's values scatter about the glass's.", "atoms_in_the_cell": {"Al": 20, "Ba": 7, "La": 14, "O": 58}, "structure": {"method": "A learned potential's quench, last relaxed in r²SCAN+rVV10 by our DFT code.", "cubic_cell_side_angstrom": 11.465, "positions_angstrom": {"Al": [[7.11, 6.81, 0.11], [10.65, 0.03, 4.57], [2.51, 0.59, 6.15], [4.19, 10.21, 7.77], [0.83, 4.37, 2.35], [3.76, 10.69, 2.43], [9.07, 0.82, 1.86], [9.07, 0.28, 10.3], [9.92, 5.54, 0.78], [8.8, 9.46, 5.89], [6.65, 1.88, 9.68], [6.11, 5.04, 3.75], [3.09, 5.81, 4.17], [6.93, 4.86, 9.0], [4.95, 6.58, 2.03], [7.16, 10.95, 8.16], [10.12, 4.48, 9.15], [1.64, 3.06, 8.55], [1.45, 1.1, 3.08], [1.81, 7.02, 1.73]], "Ba": [[9.11, 8.25, 9.41], [5.18, 8.67, 5.08], [6.96, 0.39, 4.52], [0.23, 9.7, 0.89], [8.67, 7.6, 3.0], [5.61, 2.96, 6.47], [7.05, 3.18, 0.92]], "La": [[8.69, 5.74, 6.54], [0.86, 10.78, 8.65], [0.9, 3.46, 5.73], [9.1, 3.35, 3.91], [9.35, 1.83, 7.39], [4.2, 2.53, 3.01], [3.76, 6.19, 7.35], [11.26, 2.2, 11.33], [3.74, 4.59, 11.23], [1.31, 8.92, 4.72], [0.7, 6.63, 10.1], [6.57, 10.55, 0.51], [3.33, 0.83, 11.06], [3.86, 8.46, 10.37]], "O": [[2.2, 3.04, 10.2], [9.53, 2.46, 1.56], [4.14, 0.01, 6.5], [3.32, 6.75, 2.66], [3.18, 6.31, 9.64], [7.6, 9.35, 4.6], [2.61, 6.91, 5.41], [3.29, 10.59, 9.26], [6.35, 3.18, 3.67], [8.3, 1.86, 10.33], [5.16, 4.83, 2.09], [10.35, 4.42, 5.57], [2.6, 0.48, 1.93], [8.51, 4.12, 8.49], [4.18, 2.67, 0.8], [5.88, 9.86, 7.98], [6.0, 3.56, 9.79], [8.84, 7.96, 6.76], [2.24, 4.36, 7.5], [0.45, 11.2, 3.39], [5.68, 0.83, 10.64], [3.23, 9.57, 3.63], [8.41, 10.87, 6.91], [10.88, 1.5, 5.56], [0.9, 2.59, 2.25], [7.36, 0.69, 1.8], [6.05, 6.94, 3.3], [10.46, 6.05, 8.52], [9.33, 0.58, 3.56], [6.15, 5.28, 7.48], [9.68, 11.38, 0.46], [6.82, 1.24, 8.07], [7.27, 6.29, 9.92], [5.3, 6.89, 0.35], [2.13, 7.94, 0.28], [4.27, 10.1, 0.8], [0.67, 7.82, 2.76], [1.06, 0.35, 10.86], [2.32, 1.58, 4.62], [7.88, 10.6, 9.76], [10.39, 4.48, 10.88], [0.29, 8.81, 9.58], [10.63, 4.93, 2.31], [11.29, 3.23, 8.6], [10.37, 9.85, 5.17], [1.93, 1.68, 7.47], [10.54, 7.09, 0.25], [4.96, 0.31, 3.08], [8.15, 5.68, 1.05], [3.71, 8.48, 7.62], [1.5, 10.65, 6.34], [10.33, 0.45, 9.16], [7.79, 5.34, 4.38], [7.99, 2.58, 5.81], [1.63, 5.32, 1.06], [7.63, 8.42, 0.51], [4.56, 5.0, 4.78], [1.87, 4.6, 3.78]]}}, "density": {"method": "The volume that VASP's r²SCAN+rVV10 gave after the learned potential's quench.", "known_error": "It was 4% from the measured density (root mean square) in 45 oxide glasses and dense films.", "g_per_cm3": 4.82}, "thermal_conductivity": {"method": "Calculated by the harmonic theory of Allen and Feldman, in r²SCAN+rVV10 without spin, by our plane-wave PAW DFT code. That relaxed the cell's atoms again at its volume, to 0.003 eV/Å, and found its force constants by perturbation theory, at 500 eV and Γ. They were interpolated to 4×4×4 wavevectors, with the long-ranged forces of the Born charges. A mode's diffusivity sums its couplings to the others by the heat flux, and we gave that sum's delta function a Gaussian's standard deviation of 1.1 meV, which is four spacings of the lower half of the modes. The modes have Bose–Einstein statistics, and the structure is frozen at every temperature. Anharmonicity, the long free paths of sound waves, any electrons' heat and a film's interfaces are left out.", "known_error": "It usually reads low, and it failed its check on films. For about 55 bulk oxide glasses at room temperature, it gave a median 0.8 of the measured value, and 0.65 to 1.1 for eight in ten. About a quarter of those were measured as diffusivities, which we multiplied by our own heat capacities. For 19 oxide and nitride films the median was 0.8 too, but that range was 0.5 to 1.6, and it predicted the changes between one laboratory's films no better than assuming none. In–Zn and In–Ga–Zn oxides read 0.45 to 0.75, and no oxide of Hf or Zr could be checked. Other temperatures are nearly unchecked, and the cold values can be much lower still, as Si₃N₄'s was at 100 K.", "at_300_k_w_per_m_k": 0.708, "along_x_y_and_z_at_300_k_w_per_m_k": [0.734, 0.674, 0.716], "by_temperature_w_per_m_k": {"100 K": 0.372, "150 K": 0.504, "200 K": 0.597, "250 K": 0.662, "300 K": 0.708, "400 K": 0.765, "500 K": 0.797, "600 K": 0.816}}, "dielectric_response": {"method": "Perturbation theory in r²SCAN+rVV10 by our DFT code, on a shifted 2×2×2 mesh, with the ions' part from the harmonic modes at Γ. One soft mode can dominate that part in a cell.", "known_error": "These weren't themselves checked against measurements. In 356 oxide cells both constants were a median 2% above those of a method in VASP, whose static constant erred by about 25% against measured oxides. That one was 1.6 to 1.8 times too high for five of nine films with much La or Zr, and only 0.4 to 0.6 of the four highest measured constants, those of Nb₂O₅, SrTa₂O₆, LaLuO₃ and a bismuth borate.", "electronic_dielectric_constant": 3.41, "static_dielectric_constant": 15.0, "mean_born_charges_e": {"Al": 2.58, "Ba": 2.67, "La": 3.96, "O": -2.17}}, "run_times": ["r²SCAN+rVV10 relaxation, perturbation theory with a field and Allen–Feldman sums in our DFT code (99 atoms): 556 s on 16 vCPUs (AMD EPYC)."]}